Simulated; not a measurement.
{"formula": "Pr2O2Te", "space_group": "I4/mmm", "property": "surface energy and band edges", "of": {"face": "(1 0 3)", "termination": "O, with Pr2Te at 0.75 Å beneath it as cut"}, "method": {"name": "r²SCAN on a slab, with HSE06 for the band edges that are marked so", "program": "our DFT code", "known_error": "In our tests on ten faces, ionisation energies were on average 0.4 eV off in HSE06 and 0.8 in r²SCAN, and up to 1.1 and 1.7 too low (MgO), and seven faces' affinities 0.3 and 0.4 eV off on average, and up to 0.9 and 1.2; the surface energy is untested."}, "notes": ["The band edges are the crystal's own, and leave out the face's states in the gap.", "The cut breaks 10.9 Pr–Te (3.57 Å) and 5.4 Pr–O (2.37 Å) bonds per nm², for the two new faces together.", "The band edges leave out the 4f levels of Pr, which may really lie in the gap and set the ionisation energy or the affinity.", "The slab is bare and stoichiometric. A learned potential (PET-OMat) chose its cut and starting positions, from which r²SCAN relaxed it, with its middle held. A reconstruction may have been missed.", "The remaining notes are on the crystal's structure and ground state.", "Pr is calculated as trivalent, with its 4f electrons held in the core, so their moment and levels are left out. Its PAW file is pslibrary's, regenerated with an added f projector that was set by agreement with VASP.", "Pr's filled 4f level can really lie above the anions' bands, and narrow the gap greatly.", "The gap in r²SCAN is usually too narrow, unless a real 4f level lies inside it.", "With spin–orbit coupling a gap in r²SCAN is usually too narrow, so it needn't be nearer the real one than the gap without.", "The ground state's values with spin–orbit coupling are our DFT code's without it, plus the changes that VASP finds in r²SCAN, since our DFT code can't add it with our PAW files that hold 4f electrons in the core."], "caution": "The crystal's structure or ground state is in some doubt; see the notes after the results.", "structure": {"cell": {"a": 4.097, "c": 13.063}, "sites": [["Pr", "4e", 0, 0, 0.3406], ["O", "4d", 0, 0.5, 0.25], ["Te", "2a", 0, 0, 0]], "relaxed_in": "r²SCAN", "starting_structure": "a measured one from the Crystallography Open Database", "slab": {"atoms": 35, "thickness_A": 20.9, "surface_cell": {"a": 4.1, "b": 9.2, "gamma": 102.9}}}, "values": {"surface_energy_J_per_m2": 0.75, "ionisation_energy_eV": 4.34, "electron_affinity_eV": 2.28, "ionisation_energy_hse06_eV": 4.53, "electron_affinity_hse06_eV": 2.17, "gap_at_face_eV": 1.47, "filled_surface_states_above_valence_top_eV": 0.58, "tensile_surface_stress_averaged_over_directions_N_per_m": 1.5, "outer_atoms_move_out_from_slab_middle_A": {"O": -0.04}}, "ground_state": {"method": "r²SCAN", "program": "our DFT code", "energy_above_hull_meV_per_atom": 0, "magnetic_order_without_4f_moments": "none"}, "notes_on_the_results": {"notes": ["The values leave out spin–orbit coupling, which takes the crystal's gap from 2.05 to 1.93 eV, and can move both band edges.", "The remaining notes are on the crystal's structure and ground state.", "The ground state's band edges weren't searched for again with spin–orbit coupling, so its gap with that may be too wide."]}, "run_times": {"this_property": ["The learned potential PET-OMat, first guess at the structure, which DFT may not use (5 atoms): 7 s on 4 vCPUs (AMD EPYC).", "The learned potential PET-OMat, screening and relaxations of candidate slabs, 3 runs (at most 128 atoms): from 29 s (1 face) to 2.0 min (12 faces) on 16 vCPUs (AMD EPYC), summing to 3.2 min.", "Our DFT code, r²SCAN relaxation in a fixed cell, 2 runs (cell with vacuum, 5 steps): 33 s (25 atoms, 8 k-points) and 47 s (20 atoms, 9 k-points) on 4 vCPUs.", "Our DFT code, r²SCAN single point, 4 runs: from 4 s (5 atoms, 135 k-points) to 30 s (25 atoms, 15 k-points, cell with vacuum) on 4 vCPUs, summing to 64 s.", "Our DFT code, r²SCAN relaxation in a fixed cell (30 atoms, 9 k-points, cell with vacuum, 6 steps): 47 s on 4 vCPUs (Intel Xeon 6975P-C).", "Our DFT code, r²SCAN relaxation in a fixed cell, 4 runs (cell with vacuum): from 10 s (20 atoms, 16 k-points, 5 steps) to 63 s (30 atoms, 16 k-points, 6 steps) on 16 vCPUs, summing to 2.8 min.", "Our DFT code, r²SCAN single point, 4 runs (cell with vacuum): from 19 s (30 atoms, 15 k-points) to 44 s (35 atoms, 15 k-points) on 16 vCPUs (Intel Xeon), summing to 2.1 min.", "Our DFT code, r²SCAN single point, 6 runs: from 10 s (5 atoms, 105 k-points) to 40 s (20 atoms, 15 k-points, cell with vacuum) on 4 vCPUs (Intel Xeon), summing to 2.5 min.", "Our DFT code, r²SCAN single point with band energies, 3 runs (cell with vacuum): from 48 s (30 atoms, 15 k-points, bands at 32 k-points) to 62 s (35 atoms, 15 k-points, bands at 24 k-points) on 16 vCPUs (Intel Xeon), summing to 2.7 min.", "Our DFT code, r²SCAN single point with band energies, 2 runs (5 atoms, bands at 1 k-point): 5 s (75 k-points) and 8 s (147 k-points) on 4 vCPUs.", "Our DFT code, HSE06 single point with band energies (5 atoms, 147 k-points, bands at 4 k-points): 53 s on 16 vCPUs (Intel Xeon).", "Our DFT code, HSE06 single point, 3 runs (9 k-points, cell with vacuum): from 3.0 min (20 atoms) to 6.8 min (25 atoms) on 16 vCPUs (Intel Xeon), summing to 13 min.", "Together these used 7.0 vCPU-hours.", "These runs were for 4 cuts of its faces together."]}}